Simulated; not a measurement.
{"fragment": "Ti(CH3)2Cp2", "formula": "TiC12H16", "covered_by": "(Cp)*, 5 in the cell, or 2.8 a nm²", "abbreviations": {"Cp": "cyclopentadienyl, C5H5"}, "face": "C54-TiSi₂(111)", "about": "Part of a network of reactions for the thermal atomic layer deposition of TiSi2 on itself. The slab was cut from the crystal at rev-vdW-DF2's lattice (a = 4.805, b = 8.267, c = 8.541 Å), and is 6.9 Å thick, with its lowest 42% of atoms held and Si outermost. In rev-vdW-DF2 it had the lowest surface energy of 26 endings of 9 low-index faces that aren't polar, each in its smallest cell, at chemical potentials midway between those of the film's equilibria with its two neighbouring solids. In rev-vdW-DF2's tests of this slab with Cl, CO and an adatom, a finer k-mesh than the energies' moved an energy of adsorption by up to 0.01 eV (1.1%), a wider cell (where the site was the same) by 0.006 eV (0.5%), and more held layers by 0.04 eV (3.5%), where the percentages are of those energies' mean size. The film is taken to be this form of the crystal, though it may grow in another, or be amorphous.", "method": "Plane-wave PAW DFT in our DFT code. rev-vdW-DF2 made the structures and vibrations, from starts that learned potentials proposed, and r²SCAN+rVV10, optB88-vdW and RPBE are single points on those structures. optB88-vdW is close kin to rev-vdW-DF2, so their agreement shows little. RPBE has no dispersion, so it binds large fragments too weakly, to the slab and to each other. A star marks what is adsorbed. Energies are electronic, with no zero-point energy unless they say so. PET-MAD ran with D3 dispersion. The slab is Ti32Si64, with its lowest 40 atoms held, in a cell of 1.82 nm² by 30 Å, with a dipole correction. Its k-mesh is 2×2 shifted for structures and 2×2 shifted for energies, which are extrapolated from a Gaussian smearing of 0.2 eV. Each energy had a search for lower electronic states. rev-vdW-DF2's also tested for a magnet, and the other methods have spin only where it found one. In a bond or a structure the slab's atoms are marked (s) and the layer's (l), and z is from the slab's highest atom under the layer alone. Atoms count as bonded within 1.22 times the sum of their covalent radii plus 0.1 Å, and hollows of different stacking aren't told apart. Wavenumbers are with the slab held still, so by the reduced mass the stretch of a bond to one of its atoms is too low, by up to about half where that atom is much the lighter. The layer is held still too, so the stretch of a heavy atom's bond to one of its light atoms can be several times too low. The layer's copies are spectators, and whatever the equation names is added to them. Every structure has that same count, which stay whole on the slab but are arranged anew, and its energy is taken against the layer alone, as its own search arranged it, which needn't be the lowest way. What is added can squeeze the spectators into the rest of a small cell, which can cost more than on a wide face at this coverage. Only a metal atom that is added, bare or in a complex, may bond to spectators, and not if one of its ligands is their like. Any other bond to one counts as another species, and so as another step. Whether such a layer would form, or last at a process's temperature, isn't tested here.", "the_layer_alone_in_rev-vdW-DF2": {"copies_by_their_bonds": {"C to 1 Si": 5}}, "known_errors": ["Against 9 binding energies of H, O and small molecules on Ru, Rh and Ir, derived from measurements, the mean absolute error was 0.33 eV (29% of the mean size) in rev-vdW-DF2, 0.49 (43%) in r²SCAN+rVV10, 0.33 (29%) in optB88-vdW and 0.29 (25%) in RPBE. In rev-vdW-DF2, all of them were too strong. RPBE's error is mostly that of NH₃ and two alkanes, which it binds too weakly or not at all. In rev-vdW-DF2, 7 differences between them of over 0.2 eV (0.61 on average) were 25% off, and 100% had the right sign. So rev-vdW-DF2 missed our pass mark (0.2 eV and 25%, with differences under 50% off and 85% right in sign). Trends between faces are barely tested. No measured case had a halogen, a precursor or a large ligand, or was on Mo or a compound.", "In all 26 whole reactions that were checked against tabulated enthalpies (of metal halides, carbonyls and RuO₄), all four methods put the way from the gaseous precursor to the film too far uphill, by a mean 1.6 to 1.9 eV a molecule (47% to 57% of the mean size). Their spread doesn't show this error, and how it's shared among the steps is unknown.", "That check is of clean faces. Among spectators only two values were checked, water's binding among O on Ru and CO's barrier to burning among O on Rh (with 0.44 of a layer, against the measured 0.5), and the mean absolute error was 0.18 eV (20% of the mean size) in rev-vdW-DF2, 0.33 (37%) in r²SCAN+rVV10, 0.18 (21%) in optB88-vdW and 0.27 (30%) in RPBE. These are too few for a pass.", "A lower arrangement may exist. A fragment that is no step's reactant has seldom had such a start.", "Of 161 random states and tops on covered faces, a search twice as long from another seed found one lower by over 0.1 eV for 29 (18%), by 1.12 eV at most, and only a higher one for 25. It found one for 1 of the 2 that had none.", "In 14 random cases with no spin in the narrower cells, VASP's r²SCAN+rVV10 gave the saddles' heights over their two ends within 0.008 eV of this program's on average (1.0% of their mean size), and 0.04 eV at worst."], "search": "The learned potential PET-MAD relaxed 56 starts, and then 48 changes to the lowest. The starts brought the free molecule down onto the layer or into a hole in it, or took its poses from the clean face, so a lower form may lie behind a barrier. Some were set aside, as a spectator rose out of contact with the slab (4 starts); one of the slab's atoms left its site (1 start). Another learned potential relaxed the lowest again. DFT relaxed 4 of the proposed structures.", "reaction": "Ti(CH3)2Cp2(g) → Ti(CH3)2Cp2*", "its_energy_eV": {"covered": {"rev-vdW-DF2": -0.75, "r²SCAN+rVV10": -0.85, "optB88-vdW": -0.96, "RPBE": 0.84, "range": "1.80 eV, 212% of their mean size (0.21 eV without RPBE)", "signs": "differ, but only by RPBE's"}, "clean": {"rev-vdW-DF2": -0.67, "r²SCAN+rVV10": -0.7, "optB88-vdW": -0.81, "RPBE": 0.37}}, "rise_from_the_clean_face_eV": {"rev-vdW-DF2": -0.08, "r²SCAN+rVV10": -0.15, "optB88-vdW": -0.15, "RPBE": 0.48, "range": "0.63 eV, 293% of their mean size (0.07 eV without RPBE)", "signs": "differ, but only by RPBE's"}, "in_rev-vdW-DF2": {"bonded": "it lies clear of the slab", "bonded_on_the_clean_face": "no bond to the slab", "bonds_to_the_slab_Å": "none, and the nearest contact is 2.81 Å", "own_bonds_Å": {"Ti1–C2": 2.16, "Ti1–C6": 2.17, "Ti1–C10": 2.44, "Ti1–C12": 2.43, "C10–C12": 1.42, "Ti1–C14": 2.39, "C12–C14": 1.42, "Ti1–C16": 2.38, "C14–C16": 1.42, "Ti1–C18": 2.41, "C10–C18": 1.41, "C16–C18": 1.42, "Ti1–C20": 2.41, "Ti1–C22": 2.38, "C20–C22": 1.42, "Ti1–C24": 2.38, "C22–C24": 1.42, "Ti1–C26": 2.42, "C24–C26": 1.42, "Ti1–C28": 2.43, "C20–C28": 1.42, "C26–C28": 1.42}, "bader_charge_e": -0.05, "bader_charges_e": {"Ti1": 1.71, "C2": -0.38, "C6": -0.37, "C10": -0.11, "C12": -0.13, "C14": -0.14, "C16": -0.15, "C18": -0.11, "C20": -0.11, "C22": -0.15, "C24": -0.15, "C26": -0.12, "C28": -0.11}, "work_function_eV": {"the_layer_alone": 4.34, "with_it": 4.08}, "wavenumbers_cm-1": "27 32 38 44 52 64 66 86 172 190 194 212 223 236 251 256 274 283 302 321 402 462 476 524 530 591 594 600 604 657 679 795 798 801 806 811 821 830 832 833 839 889 897 901 904 1009 1011 1013 1018 1054 1057 1061 1064 1086 1118 1131 1133 1252 1256 1365 1366 1370 1371 1374 1380 1397 1400 1431 1434 1435 1436 2901 2918 2974 2991 2993 3003 3099 3108 3128 3133 3137 3142 3145 3151 3158 3160", "to_the_nearest_spectators_Å": ["H3–H(l) 2.32", "H5–H(l) 2.52", "H29–H(l) 2.60"], "structure_Å": "Ti1 0.00 0.00 4.38; C2 0.82 0.70 2.50; H3 1.92 0.69 2.51; H4 0.48 0.10 1.64; H5 0.47 1.73 2.35; C6 0.92 1.64 5.46; H7 0.56 2.60 5.05; H8 0.69 1.64 6.54; H9 2.01 1.60 5.34; C10 -1.82 1.50 3.75; H11 -1.60 2.45 3.27; C12 -2.05 0.26 3.10; H13 -2.03 0.11 2.02; C14 -2.26 -0.72 4.09; H15 -2.47 -1.77 3.91; C16 -2.16 -0.09 5.36; H17 -2.28 -0.58 6.33; C18 -1.89 1.28 5.15; H19 -1.76 2.03 5.92; C20 1.47 -1.18 5.89; H21 1.76 -0.70 6.82; C22 0.31 -1.96 5.69; H23 -0.43 -2.22 6.45; C24 0.28 -2.36 4.33; H25 -0.48 -2.98 3.85; C26 1.43 -1.83 3.69; H27 1.68 -1.93 2.64; C28 2.16 -1.09 4.66; H29 3.06 -0.52 4.48; H(l) 4.10 -0.01 2.16; H(l) 0.30 4.21 2.77; H(l) 4.44 1.63 3.96"}, "run_times": ["a search for a fragment's layers with the learned potential PET-MAD (216 atoms): 9,488 s on 16 vCPUs (AMD EPYC).", "anneals by molecular dynamics, and relaxations with a learned potential, and not DFT (146 atoms): 116 s on one shared H100.", "relaxations with a learned potential, and not DFT, 2 runs (146 to 175 atoms): 2 to 4 s each on one shared H100.", "rev-vdW-DF2 relaxation of a slab in our DFT code, 8 runs (146 to 175 atoms): 328 to 929 s each on 16 vCPUs (AMD EPYC, Intel Xeon).", "rev-vdW-DF2 single point on a slab in our DFT code, with a search for lower electronic states, 4 runs (146 to 175 atoms): 62 to 607 s each on 16 vCPUs (Intel Xeon).", "a search for a fragment's poses with the learned potential PET-MAD (125 atoms): 930 s on 16 vCPUs (AMD EPYC).", "a search for a fragment's poses among spectators with the learned potential PET-MAD (175 atoms): 1,884 s on 16 vCPUs (Intel Xeon).", "r²SCAN+rVV10 single point on a slab in our DFT code, with a search for lower electronic states, 2 runs (146 to 175 atoms): 180 to 251 s each on 16 vCPUs (AMD EPYC, Intel Xeon).", "optB88-vdW single point on a slab in our DFT code, with a search for lower electronic states, 2 runs (146 to 175 atoms): 63 to 71 s each on 16 vCPUs (AMD EPYC, Intel Xeon).", "RPBE single point on a slab in our DFT code, with a search for lower electronic states, 2 runs (146 to 175 atoms): 35 to 61 s each on 16 vCPUs (Intel Xeon).", "rev-vdW-DF2 force constants of an adsorbate by finite differences in our DFT code, 5 runs (175 atoms): 1,303 to 3,128 s each on 16 vCPUs (AMD EPYC, Intel Xeon)."]}